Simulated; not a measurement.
{"formula": "VPd2Pt5", "space_group": "Pbam", "property": "plasma frequency and Fermi velocity", "method": {"name": "r²SCAN", "program": "The DFT code and BoltzTraP2 26.3.1", "known_error": "In our tests on 28 metals, its plasma frequencies missed the measured ones by 13% in the median and were mostly too high, most of all in the magnets Fe and FeSn, at 1.7 and 2.6 times the measured."}, "notes": ["BoltzTraP2 interpolated the bands from 7245 irreducible k-points. The sums over the Fermi surface are at 300 K, without spin–orbit coupling. The plasma frequency is Drude's, unscreened. All electrons are taken to have one mean free path λ, which isn't calculated. Correlations that make electrons heavier are left out.", "These are the figures of the magnetic order that is given, and can change much with that order.", "The remaining notes are on the crystal's structure and ground state.", "r²SCAN can give a metal moments that are too large, or that the real one lacks, and can choose the wrong order."], "values": {"plasma_frequency_eV": 3.6, "rms_fermi_velocity_1e5_m_per_s": 2.81, "resistivity_times_mean_free_path_1e-16_ohm_m2": 12.5, "lowest_plasma_frequency_eV": 2.93, "highest_plasma_frequency_eV": 4.56, "resistivity_times_mean_free_path_along_best_axis_1e-16_ohm_m2": 8.83, "resistivity_times_mean_free_path_along_worst_axis_1e-16_ohm_m2": 16.7, "spin_polarisation_of_current_percent": 7}, "structure": {"cell": {"a": 5.518, "b": 11.072, "c": 3.902}, "sites": [["V", "2a", 0, 0, 0], ["Pd", "4h", 0.2467, 0.1232, 0.5], ["Pt", "2c", 0, 0.5, 0], ["Pt", "4g", 0.0038, 0.7577, 0], ["Pt", "4h", 0.2465, 0.8803, 0.5]], "relaxed_in": "r²SCAN", "starting_structure": "a calculated one from the Alexandria database"}, "ground_state": {"method": "r²SCAN", "program": "dft", "energy_above_hull_meV_per_atom": 33, "magnetic_order": "ferromagnetic"}, "notes_on_the_results": {"notes": ["The plasma frequency is 4.56 eV along a, 3.07 along c and 2.93 along b, with a root mean square of 3.60.", "The resistivity times λ is 8.83 × 10⁻¹⁶ Ω m² along a, 14.8 along c and 16.7 along b, with a harmonic mean of 12.5.", "The mean plasma frequency is 2.63 eV for the majority spin and 2.45 eV for the minority spin, which add in squares. In these sums the two spins have 0.60 and 0.34 states per eV and atom, with root-mean-square velocities of 2.58 and 3.17 × 10⁵ m/s. With one relaxation time, the current's spin polarisation is 7%, in favour of the majority spin."]}, "run_times": {"this_property": ["r²SCAN single point with band energies, 53 runs (16 atoms, 448 k-points, spin-polarised): from 38 s (bands at 64 k-points) to 3.0 min (bands at 255 k-points) on 16 vCPUs, summing to 88 min.", "BoltzTraP2, band interpolation and Boltzmann transport, 5 runs (16 atoms): from 8 s (37 bands, 165 irreducible k-points) to 57 s (37 bands, 2,652 irreducible k-points) on 4 vCPUs (AMD EPYC), summing to 1.7 min.", "BoltzTraP2, band interpolation and Boltzmann transport (16 atoms, 37 bands, 7,245 irreducible k-points): 3.5 min on 32 vCPUs (Intel Xeon).", "Together these used 25 vCPU-hours."]}}